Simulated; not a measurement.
{"formula": "AgScS2", "space_group": "P-3m1", "property": "infrared spectrum", "method": {"name": "r²SCAN, from the harmonic vibrations at Γ and the Born charges", "program": "dft", "known_error": "In our tests of r²SCAN on 200 measured infrared and Raman lines of 41 crystals, half of the frequencies were within 1.6% and nine in ten within 7%, soft ones worst, but no intensity was compared with a measurement."}, "notes": ["By symmetry, the optical modes are A1g + Eg, seen in Raman spectra alone; and 2A2u + 2Eu, seen in infrared spectra alone.", "Only a few kinds of bond are examined in naming a mode's motion, so it may also stretch others.", "The lines are at their harmonic, transverse frequencies. Stability away from Γ wasn't calculated. Intensities are areas, averaged over directions and for a mole of the formula as it's written. A relative one has the largest as 100, and is null where symmetry forbids the line. Brackets give the direction of the field that is absorbed. Only the main shares of the kinetic energy are given.", "The remaining notes are on the crystal's structure and ground state.", "r²SCAN puts Cu's and Ag's filled d levels too high, so such a compound's gap is typically 0.6 to 1.1 eV too narrow, and can close."], "structure": {"cell": {"a": 3.718, "c": 6.434}, "sites": [["Ag", "1a", 0, 0, 0], ["Sc", "1b", 0, 0, 0.5], ["S", "2d", "1/3", "2/3", 0.2739]], "relaxed_in": "r²SCAN", "starting_structure": "a calculated one from the Open Quantum Materials Database"}, "values": {"infrared_active_lines": 4, "strongest_line_cm-1": 219, "its_intensity_km_per_mol": 1859, "total_intensity_km_per_mol": 2480, "highest_polar_longitudinal_frequency_cm-1": 376, "lines": [{"frequency_cm-1": 40, "symmetry": "Eu (⊥ c)", "relative_intensity": 2, "raman_active": false, "kinetic_energy": "Ag 50%, S 26%, Sc 24%"}, {"frequency_cm-1": 124, "symmetry": "A2u (∥ c)", "relative_intensity": 4, "raman_active": false, "kinetic_energy": "Ag 50%, S 37%"}, {"frequency_cm-1": 213, "symmetry": "Eg", "relative_intensity": null, "raman_active": true, "kinetic_energy": "S 100%"}, {"frequency_cm-1": 219, "symmetry": "Eu (⊥ c)", "relative_intensity": 100, "raman_active": false, "kinetic_energy": "Sc 55%, S 45%", "motion": "stretches Sc–S"}, {"frequency_cm-1": 297, "symmetry": "A1g", "relative_intensity": null, "raman_active": true, "kinetic_energy": "S 100%"}, {"frequency_cm-1": 321, "symmetry": "A2u (∥ c)", "relative_intensity": 27, "raman_active": false, "kinetic_energy": "Sc 66%, S 34%", "motion": "stretches Sc–S"}]}, "ground_state": {"method": "r²SCAN", "program": "dft", "energy_above_hull_meV_per_atom": 0, "magnetic_order": "none"}, "notes_on_the_results": {"notes": ["The Born charges, as means over directions and each element's atoms, are 1.45 for Ag, 4.00 for Sc and −2.72 for S."]}, "run_times": {"this_property": ["r²SCAN DFPT Γ-point phonons, permittivity and Born charges with their ground state (4 atoms, 243 k-points, further k-points of its own for the field's response): 41 s on 4 vCPUs (AMD EPYC).", "r²SCAN DFPT Γ-point phonons with their ground state (4 atoms, 972 k-points): 13 s on 16 vCPUs (AMD EPYC).", "Together these used 6.2 vCPU-minutes."]}}